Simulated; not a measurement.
{"formula": "LiAlSi2O6", "space_group": "C2/c", "property": "elastic stiffness", "method": {"name": "r²SCAN, from the stresses under strains of about 1% with the atoms relaxed, at 0 K", "program": "dft", "known_error": "In our tests of r²SCAN on semiconductors and insulators without moments, the bulk modulus was typically 6% from the measured one (167 crystals), and the shear modulus 4%, mostly too high (57)."}, "notes": ["The constants are the independent ones, in Voigt's notation, with x along a and y in the plane of a and b.", "The first three moduli are a polycrystal's, as Hill's means of Reuss's and Voigt's bounds, and they give the sound speeds and the Debye temperature. The hydrostatic bulk modulus is a single crystal's, in the limit of zero pressure. The minimum conductivity is Cahill's estimate of what vibrations alone would carry in the same solid fully disordered, at high temperature, and isn't the crystal's.", "An elastically stable crystal can still have unstable vibrations.", "The remaining notes are on the crystal's structure and ground state.", "The gap in r²SCAN is typically 20 to 30% too narrow, by our tests."], "structure": {"cell": {"a": 9.495, "b": 8.388, "c": 5.221, "beta": 110.42}, "sites": [["Li", "4e", 0, 0.2284, 0.25], ["Al", "4e", 0, 0.5929, 0.25], ["Si", "8f", 0.2061, 0.0937, 0.7416], ["O", "8f", 0.1095, 0.4171, 0.1416], ["O", "8f", 0.1348, 0.2673, 0.6997], ["O", "8f", 0.1441, 0.0158, 0.4367]], "relaxed_in": "r²SCAN", "starting_structure": "a measured one from the Crystallography Open Database"}, "values": {"bulk_modulus_GPa": 147, "shear_modulus_GPa": 85.4, "young_modulus_GPa": 215, "poisson_ratio": 0.26, "elastically_stable": true, "elastic_constants_GPa": {"C11": 229, "C12": 96.9, "C13": 106, "C22": 230, "C23": 91.3, "C33": 287, "C44": 104, "C55": 104, "C66": 83.3, "C15": 33.5, "C25": 2.0, "C35": -15.8, "C46": 2.4}, "density_g_per_cm3": 3.17, "hydrostatic_bulk_modulus_GPa": 146, "bulk_modulus_bounds_GPa": [146, 148], "shear_modulus_bounds_GPa": [82.4, 88.4], "universal_anisotropy_index": 0.38, "bulk_over_shear_modulus": 1.72, "young_moduli_along_x_y_z_GPa": [157, 180, 218], "linear_compressibilities_along_x_y_z_per_TPa": [2.58, 2.6, 1.67], "longitudinal_sound_speed_km_per_s": 9.07, "transverse_sound_speed_km_per_s": 5.19, "mean_sound_speed_km_per_s": 5.77, "debye_temperature_K": 804, "minimum_lattice_thermal_conductivity_W_per_m_K": 2.4}, "measured": ["The measured bulk modulus is 145 GPa, at room temperature, by resonant ultrasound spectroscopy, on a single crystal (Sondergeld et al., Journal of Geophysical Research, 2006).", "Crystals usually soften as they warm, so a modulus that is measured at room temperature tends to lie below the true one at 0 K.", "Measured: Poisson's ratio 0.26 (spodumene, isotropic Voigt-Reuss-Hill average from single-crystal elastic constants).", "Measured on LiAlSi2O6 (keatite type, P41212): Young's modulus 118 GPa (ceramic).", "Measured: bulk modulus 144 GPa (spodumene HT-C2/c).", "Measured: bulk modulus 117 GPa (spodumene, Reuss average from single-crystal elastic constants).", "Measured: density 3.18 g/cm³ (spodumene, specific gravity).", "Measured: density 3.1 g/cm³ (alpha spodumene).", "Measured: density 3.18 g/cm³ (spodumene, single crystal).", "Measured: longitudinal speed of sound 9.2 km/s (spodumene, single crystal, average over directions, extrapolated from high pressure to atmospheric, natural crystal, ultrasonic pulse).", "Measured: longitudinal speed of sound 8.41 km/s (spodumene, isotropic Voigt-Reuss-Hill average from single-crystal elastic constants).", "Measured: shear modulus 72 GPa (spodumene, single crystal, 298 K, isotropic average).", "Measured: transverse speed of sound 4813 m/s (spodumene, isotropic Voigt-Reuss-Hill average from single-crystal elastic constants)."], "ground_state": {"method": "r²SCAN", "program": "dft", "energy_above_hull_meV_per_atom": 7, "magnetic_order": "none"}, "run_times": {"this_property": ["r²SCAN relaxation in a fixed cell for the elastic constants, 2 runs (20 atoms, 96 k-points): 3 s (5 steps) and 3 s (6 steps) on one H100 GPU.", "r²SCAN relaxation in a fixed cell for the elastic constants, 4 runs (20 atoms, 96 k-points): from 9 s (2 steps) to 35 s (6 steps) on 4 vCPUs, summing to 82 s.", "r²SCAN relaxation in a fixed cell for the elastic constants, 3 runs (20 atoms, 96 k-points, 5 steps): 11 to 29 s each on 16 vCPUs (AMD EPYC), summing to 57 s.", "Together these used 21 vCPU-minutes and 7 s of an H100."]}}